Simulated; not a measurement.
{"formula": "PaSeSBr", "space_group": "P3m1", "property": "orbital make-up of the electronic states", "method": {"name": "r²SCAN+rVV10, with Löwdin's projections of the states", "program": "our DFT code", "known_error": "In our tests on 61 crystals, our DFT code and VASP agreed within 0.05 eV on a centre and 1 point on a share nine times in ten, but another choice of orbitals often changes a share by 10 to 60% of itself, and typically moves a centre by 0.1 eV, or by 0.3 for an early metal's d and 0.7 for a metal's p."}, "notes": ["Our DFT code projects the states on free atoms' orbitals, made orthogonal by Löwdin's method, and our own script averages over energy, so counts and shares are approximate.", "A shell's centre is the mean energy of the middle 80% of its filled states, over all its element's atoms, and its marks are the means around their 10% and 90% points. Its count includes its share of the bonds, so a formally empty shell has one too.", "Energies are from the valence-band top, and states are counted down to −12 eV, or −17 for Pa 6d, Se 4p, S 3p and Br 4p. A shell may have gaps between its marks, so its centre is a mean and needn't be a level. Weight in a distant band can pull a mark far out, and the centre too.", "In reality the 5f states of Pa are much changed by spin–orbit coupling and by correlation, which are left out, so their figures are only a rough guide.", "The shares of the highest filled and the lowest empty state are means over any states that are degenerate with them. Those within 0.3 eV can differ, since a flatter band nearby can outweigh that state.", "The rest of the states lies in shells that aren't named, such as most elements' outer s, or in no orbital, as between the atoms. Most metals' empty p shells aren't projected on, so their neighbours' counts and shares take in part of that weight.", "The d shell of Pa is wide enough to take in part of the neighbours' states, so its weight in the filled states can be too high.", "These states are calculated without spin–orbit coupling, which would split Br 4p and Se 4p.", "The remaining notes are on the crystal's structure and ground state.", "Few compounds of Pa have been made, so a missing competing phase is likelier than usual.", "The gap in r²SCAN+rVV10 is typically 20 to 30% too narrow, by our tests.", "With spin–orbit coupling a gap in r²SCAN+rVV10 is usually too narrow, so it needn't be nearer the real one than the gap without."], "structure": {"cell": {"a": 4.428, "c": 6.871}, "sites": [["Pa", "1a", 0, 0, 0], ["Se", "1b", "1/3", "2/3", 0.2014], ["S", "1c", "2/3", "1/3", 0.8991], ["Br", "1a", 0, 0, 0.5997]], "relaxed_in": "r²SCAN+rVV10", "starting_structure": "a calculated one from the Alexandria database"}, "values": {"filled_shells": {"Pa 6d": {"electrons_per_atom": 2.6, "centre_eV": null, "lower_mark_eV": null, "upper_mark_eV": -1.2}, "Pa 5f": {"electrons_per_atom": 1.7, "centre_eV": -1.28, "lower_mark_eV": -3.2, "upper_mark_eV": -0.2}, "Se 4p": {"electrons_per_atom": 4.2, "centre_eV": -1.65, "lower_mark_eV": -3.5, "upper_mark_eV": -0.5}, "S 3p": {"electrons_per_atom": 4.2, "centre_eV": -2.63, "lower_mark_eV": -4.0, "upper_mark_eV": -0.4}, "Br 4p": {"electrons_per_atom": 5.2, "centre_eV": -1.76, "lower_mark_eV": -3.2, "upper_mark_eV": -0.4}}, "shares_within_0.3_eV_of_the_valence_band_top_percent": {"Br 4p": 32, "S 3p": 27, "Se 4p": 19, "Pa 5f": 17, "Pa 6d": 3, "the rest": 2}, "shares_within_0.3_eV_of_the_conduction_band_bottom_percent": {"Pa 5f": 93, "Pa 6d": 3, "Br 4p": 1, "Se 4p": 1, "S 3p": 1, "the rest": 1}, "shares_of_the_highest_filled_state_percent": {"Br 4p": 27, "Se 4p": 25, "S 3p": 25, "Pa 5f": 18, "Pa 6d": 3, "the rest": 2}, "shares_of_the_lowest_empty_state_percent": {"Pa 5f": 90, "Pa 6d": 5, "Br 4p": 2, "Se 4p": 1, "S 3p": 1, "the rest": 2}}, "ground_state": {"method": "r²SCAN+rVV10", "program": "our DFT code", "energy_above_hull_meV_per_atom": 104, "magnetic_order": "none"}, "notes_on_the_results": {"notes": ["Part of Pa 6d lies far down, among the s bands, which pull its lower mark down to −12.2 eV, and can pull its centre too, which comes out at −4.38 eV, so neither is given as a value."]}, "run_times": {"this_property": ["Our DFT code, r²SCAN+rVV10 single point with density of states (4 atoms, 196 k-points, 1,800-point k-mesh for the density of states): 51 s on 4 vCPUs (Intel Xeon)."]}}